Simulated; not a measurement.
{"formula": "La6Ge2Si", "space_group": "Immm", "property": "orbital make-up of the electronic states", "method": {"name": "r²SCAN, with Löwdin's projections of the states", "program": "our DFT code", "known_error": "In our tests on 61 crystals, our DFT code and VASP agreed within 0.05 eV on a centre and 1 point on a share nine times in ten, but another choice of orbitals often changes a share by 10 to 60% of itself, and typically moves a centre by 0.1 eV, or by 0.3 for an early metal's d and 0.7 for a metal's p."}, "notes": ["Our DFT code projects the states on free atoms' orbitals, made orthogonal by Löwdin's method, and our own script averages over energy, so counts and shares are approximate.", "A shell's centre is the mean energy of the middle 80% of its filled states, over all its element's atoms, and its marks are the means around their 10% and 90% points. Its count includes its share of the bonds, so a formally empty shell has one too.", "Energies are from the Fermi level, and states are counted down to −12 eV, or −17 for La 5d, Ge 4s, Ge 4p and Si 3p. A shell may have gaps between its marks, so its centre is a mean and needn't be a level. Weight in a distant band can pull a mark far out, and the centre too.", "Densities of states are of both spins, and are converged to about 5%, except beside narrow peaks and in dips. Those at the Fermi level are averaged over about 0.1 eV, so beside a steep edge they take in its tail.", "The rest of the states lies in shells that aren't named, such as most elements' outer s, or in no orbital, as between the atoms. Most metals' empty p shells aren't projected on, so their neighbours' counts and shares take in part of that weight.", "The d shell of La is wide enough to take in part of the neighbours' states, so its weight in the filled states and at the Fermi level can be too high.", "The f shell of La is empty in the free atom, so its count is mixed in from other states, and its weight in the filled states and at the Fermi level depends much on the projection."], "values": {"filled_shells": {"La 5d": {"electrons_per_atom": 2.2, "centre_eV": -1.49, "lower_mark_eV": -4.7, "upper_mark_eV": -0.3}, "La 4f": {"electrons_per_atom": 0.1, "centre_eV": -1.21, "lower_mark_eV": -3.4, "upper_mark_eV": -0.2}, "Ge 4s": {"electrons_per_atom": 1.3, "centre_eV": -8.19, "lower_mark_eV": -9.6, "upper_mark_eV": -6.3}, "Ge 4p": {"electrons_per_atom": 2.8, "centre_eV": -2.15, "lower_mark_eV": -4.0, "upper_mark_eV": -1.0}, "Si 3p": {"electrons_per_atom": 2.9, "centre_eV": -1.88, "lower_mark_eV": -2.8, "upper_mark_eV": -1.1}}, "states_at_the_fermi_level_per_eV_per_atom": 0.74, "mean_states_per_eV_per_atom_in_ranges_from_the_fermi_level": {"−1.5 to 0 eV": 0.82, "−0.3 to 0 eV": 0.71, "0 to 0.3 eV": 1.02, "0 to 1.5 eV": 1.35}, "shares_at_the_fermi_level_percent": {"La 5d": 79, "La 4f": 7, "Ge 4p": 4, "Si 3p": 2, "the rest": 7}, "states_at_the_fermi_level_per_eV_per_atom_of_its_element": {"La 5d": 0.87, "La 4f": 0.081, "Ge 4s": 0.008, "Ge 4p": 0.13, "Si 3p": 0.15}}, "structure": {"cell": {"a": 9.859, "b": 10.417, "c": 10.519}, "sites": [["La", "8l", 0, 0.3057, 0.2539], ["La", "8m", 0.2184, 0, 0.1724], ["La", "8n", 0.2602, 0.3246, 0], ["Ge", "4g", 0, 0.1294, 0], ["Ge", "4i", 0, 0, 0.382], ["Si", "2b", 0, 0.5, 0.5], ["Si", "2d", 0.5, 0, 0.5]], "relaxed_in": "r²SCAN", "starting_structure": "a calculated one from the Alexandria database"}, "ground_state": {"method": "r²SCAN", "program": "our DFT code", "energy_above_hull_meV_per_atom": 96, "magnetic_order": "none"}, "notes_on_the_results": {"notes": ["Within 1.5 eV of the Fermi level the density of states, per eV and atom and averaged over about 0.1 eV, is highest (2.41) at the upper end of that range. Within 1.5 eV of the Fermi level it is lowest (0.41) at −0.75 eV."]}, "run_times": {"this_property": ["Our DFT code, r²SCAN single point with density of states (18 atoms, 5×5×5 k-mesh, 9×9×9 k-mesh for the density of states): 70 s on 16 vCPUs (AMD EPYC)."]}}